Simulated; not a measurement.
{"formula": "KTlNbCl6", "space_group": "P-31c", "property": "orbital make-up of the electronic states", "method": {"name": "r²SCAN+rVV10, with Löwdin's projections of the states", "program": "our DFT code", "known_error": "In our tests on 61 crystals, our DFT code and VASP agreed within 0.05 eV on a centre and 1 point on a share nine times in ten, but another choice of orbitals often changes a share by 10 to 60% of itself, and typically moves a centre by 0.1 eV, or by 0.3 for an early metal's d and 0.7 for a metal's p."}, "notes": ["Our DFT code projects the states on free atoms' orbitals, made orthogonal by Löwdin's method, and our own script averages over energy, so counts and shares are approximate.", "A shell's centre is the mean energy of the middle 80% of its filled states, over all its element's atoms, and its marks are the means around their 10% and 90% points. Its count includes its share of the bonds, so a formally empty shell has one too.", "Energies are from the valence-band top, and states are counted down to −17 eV. A shell may have gaps between its marks, so its centre is a mean and needn't be a level. Weight in a distant band can pull a mark far out, and the centre too.", "The shares of the highest filled and the lowest empty state are means over any states that are degenerate with them. Those within 0.3 eV can differ, since a flatter band nearby can outweigh that state.", "The rest of the states lies in shells that aren't named, such as most elements' outer s, or in no orbital, as between the atoms. Most metals' empty p shells aren't projected on, so their neighbours' counts and shares take in part of that weight.", "These states are calculated without spin–orbit coupling, which would split Tl 6p.", "The remaining notes are on the crystal's structure and ground state.", "Without a U, the gap in r²SCAN+rVV10 of a compound with moments on an open d shell can be several times too narrow.", "r²SCAN+rVV10 can choose the wrong magnetic order, or give one to a crystal that really has none."], "caution": "The crystal's structure or ground state is in some doubt; see the notes after the results.", "structure": {"cell": {"a": 7.503, "c": 11.17}, "sites": [["K", "2b", 0, 0, 0], ["Tl", "2c", "1/3", "2/3", 0.25], ["Nb", "2d", "2/3", "1/3", 0.25], ["Cl", "12i", 0.0719, 0.4006, 0.6246]], "relaxed_in": "r²SCAN+rVV10", "starting_structure": "a calculated one from the Alexandria database"}, "values": {"filled_shells": {"K 3p": {"electrons_per_atom": 6.0, "centre_eV": -13.83, "lower_mark_eV": -13.9, "upper_mark_eV": -13.8}, "Tl 6s": {"electrons_per_atom": 2.0, "centre_eV": -4.68, "lower_mark_eV": -6.2, "upper_mark_eV": -2.3}, "Tl 6p": {"electrons_per_atom": 0.7, "centre_eV": null, "lower_mark_eV": null, "upper_mark_eV": -3.1}, "Nb 4d": {"electrons_per_atom": 3.5, "centre_eV": null, "lower_mark_eV": null, "upper_mark_eV": -0.1}, "Cl 3p": {"electrons_per_atom": 5.4, "centre_eV": -3.9, "lower_mark_eV": -5.4, "upper_mark_eV": -2.6}}, "shares_within_0.3_eV_of_the_valence_band_top_percent": {"Nb 4d": 67, "Cl 3p": 26, "Tl 6p": 2, "Tl 6s": 1, "the rest": 4}, "shares_within_0.3_eV_of_the_conduction_band_bottom_percent": {"Nb 4d": 71, "Cl 3p": 23, "Tl 6p": 2, "the rest": 4}, "shares_of_the_highest_filled_state_percent": {"Nb 4d": 64, "Cl 3p": 30, "Tl 6s": 2, "the rest": 4}, "shares_of_the_lowest_empty_state_percent": {"Nb 4d": 74, "Cl 3p": 18, "Tl 6p": 4, "the rest": 4}, "other_spins_edge_below_the_valence_band_top_eV": 2.22, "other_spins_edge_above_the_conduction_band_bottom_eV": 0.46, "top_and_bottom_have_opposite_spins": false}, "ground_state": {"method": "r²SCAN+rVV10", "program": "our DFT code", "energy_above_hull_meV_per_atom": 65, "magnetic_order": "ferromagnetic", "kind_of_order_is_decided_in_this_method": false}, "notes_on_the_results": {"notes": ["Part of Tl 6p lies far down, among the s bands, which pull its lower mark down to −16.2 eV, and can pull its centre too, which comes out at −6.76 eV, so neither is given as a value.", "Part of Nb 4d lies far down, among the s bands, which pull its lower mark down to −11.3 eV, and can pull its centre too, which comes out at −4.41 eV, so neither is given as a value.", "The highest energy at which K 3p holds most of the states is −13.79 eV, and the next band begins 2.45 eV above that.", "The remaining notes are on the crystal's structure and ground state.", "The magnetic order is undecided, since the lowest states are too close to rank with confidence.", "The gap depends on the order: in r²SCAN+rVV10 and on the same k-points, another state, with opposed spins and no net moment, has a gap that is 0.09 eV wider.", "A distortion to a lower symmetry strains the crystal by up to 0.3% and shifts atoms by up to 0.06 Å, which is averaged out in the structure that is given."]}, "run_times": {"this_property": ["Our DFT code, r²SCAN+rVV10 single point with density of states (18 atoms, 75 k-points, 405-point k-mesh for the density of states, spin-polarised): 2.2 min on 16 vCPUs (Intel Xeon)."]}}